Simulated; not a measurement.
{"formula": "Mg4IrGa", "space_group": "I4/mcm", "property": "relaxed structure and formation energy", "method": {"name": "r²SCAN", "program": "dft", "known_error": "On alloys and other crystals with few anions or none in our tests, it missed measured formation enthalpies by 0.05 eV per atom and volumes by 1.5% on average. Its competing phases and elements may have used any of our builds. Put on one zero, their energies agreed within 0.13 meV per atom in nine of ten, but about one magnetic run in fifty ended in another state."}, "notes": ["A learned potential took the relaxation's first steps, and DFT finished it. No distortion of lower symmetry was looked for, except any that an order of spins or orbitals brings, so the crystal may be unstable against one.", "The values with spin–orbit coupling rest on a further run, with no atom moved. All the others leave it out.", "The hull is built from a list of measured and predicted phases of these elements, in the same method. Most of those were relaxed by a learned potential and then loosely by DFT, which in a few left the potential's cell as it was.", "In our tests the cohesive energies of 22 transition metals missed by 0.4 eV per atom on average, and a compound carries its elements' errors in proportion.", "The states at the Fermi level are averaged over about 0.1 eV.", "The formation energy is relative to hcp Mg, fcc Ir and α-Ga.", "Our list of phases has no other structure of this formula, so none was compared."], "values": {"formation_energy_eV_per_atom": -0.276, "energy_above_hull_meV_per_atom": 69, "cohesive_energy_eV_per_atom": 3.08, "band_gap_eV": 0.0, "states_at_fermi_level_per_eV_per_atom": 0.38, "unenhanced_sommerfeld_coefficient_mJ_per_K2_per_mol_of_atoms": 0.89, "density_g_per_cm3": 5.17, "volume_Å3_per_atom": 19.23, "magnetic_order": "none", "formation_energy_with_spin_orbit_eV_per_atom": -0.266, "band_gap_with_spin_orbit_eV": 0.0, "states_at_fermi_level_with_spin_orbit_per_eV_per_atom": 0.39, "dimensions_of_bonding": 3, "is_polar": false, "nearest_neighbours_Å": {"Ir–Ga": 2.68, "Mg–Ir": 2.71}, "neighbours": {"Mg": "2 Ir at 2.71 Å, 9 Mg at 2.80 to 3.44 Å and 2 Ga at 2.85 Å", "Ir": "2 Ga at 2.68 Å and 8 Mg at 2.71 Å", "Ga": "2 Ir at 2.68 Å and 8 Mg at 2.85 Å"}, "lowest_mixture_of_other_formulas": [{"formula": "Mg2IrGa", "space_group": "P6_3/mmc", "share_of_atoms": 0.47, "formation_energy_eV_per_atom": -0.508, "structure_is_from": "Alexandria"}, {"formula": "Mg44Ir7", "space_group": "F-43m", "share_of_atoms": 0.358, "formation_energy_eV_per_atom": -0.228, "structure_is_from": "the Materials Project"}, {"formula": "Mg5Ga2", "space_group": "Ibam", "share_of_atoms": 0.172, "formation_energy_eV_per_atom": -0.142, "structure_is_from": "the Materials Project"}], "energy_above_that_mixture_meV_per_atom": 69}, "structure": {"cell": {"a": 6.557, "c": 10.737}, "sites": [["Mg", "16l", 0.1711, 0.6711, 0.1388], ["Ir", "4a", 0, 0, 0.25], ["Ga", "4c", 0, 0, 0]], "relaxed_in": "r²SCAN", "before_relaxation": {"source": "a calculated one from the Alexandria database", "space_group": "I4/mcm", "cell": {"a": 6.643, "c": 10.706}, "sites": [["Mg", "16l", 0.1677, 0.6677, 0.1393], ["Ir", "4a", 0, 0, 0.25], ["Ga", "4c", 0, 0, 0]]}}, "notes_on_the_results": {"notes": ["No lower state came from starting with parallel or opposed spins."]}, "run_times": {"relaxation_and_ground_state": ["The learned potential PET-MAD, first guess at the structure, which DFT may not use (12 atoms): 12 s on 4 vCPUs (AMD EPYC).", "r²SCAN single point, 6 runs (12 atoms): from 8 s (75 k-points, spin-polarised) to 22 s (144 k-points, spin-polarised, light settings) on 4 vCPUs (AMD EPYC), summing to 92 s.", "r²SCAN single point, 4 runs (24 atoms, 72 k-points, spin-polarised, light settings): 9 to 12 s each on 16 vCPUs (AMD EPYC), summing to 41 s.", "r²SCAN relaxation (12 atoms, 200 k-points, 6 steps): 7 s on 16 vCPUs (AMD EPYC).", "r²SCAN single point with band energies (12 atoms, 200 k-points, bands at 100 k-points): 9 s on 16 vCPUs (AMD EPYC).", "r²SCAN single point with density of states (12 atoms, 75 k-points, 600-point k-mesh for the density of states): 17 s on 4 vCPUs (AMD EPYC).", "r²SCAN+SOC single point with density of states (12 atoms, 75 k-points, 600-point k-mesh for the density of states): 17 s on 16 vCPUs (AMD EPYC).", "Together these used 28 vCPU-minutes."]}}